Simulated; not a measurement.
{"title": "Rh dissolved in WSi₂", "series": ["Guests in WSi₂, between the sites", "Guests in WSi₂, on the Si site", "Guests in WSi₂, on the W site", "Rh in silicides, between the sites", "Rh in silicides, on a metal's site", "Rh in silicides, on a non-metal's site"], "method": "Plane-wave PAW DFT in our DFT code, in a neutral periodic cell of the ideal crystal, of fixed size, at 0 K, with no zero-point energy or spin–orbit coupling. The learned potential PET-OMat-S 1.0 proposed starting structures, and gives none of the values. r²SCAN relaxed them with quicker settings: a 2×2×2 k-mesh, a smearing of 0.2 eV, coarser grids, larger cores for a host's late metals, and plane waves that fade out around 390 eV. r²SCAN's energies are single points at those structures, on a 5×5×5 mesh (interpolated from a coarser one) with that cutoff at 450 eV and a search for lower electronic and magnetic states, and are extrapolated from a smearing of 0.1 eV to none. PBEsol, RPBE and optB86b-vdW gave single points on the coarse mesh, with spin only where r²SCAN has moments and with those structures stretched to each one's own lattice, and take r²SCAN's correction for the mesh.", "definitions": "A solution energy is that of putting one guest atom in the crystal, and is positive where that costs energy. The guest comes from face-centred cubic Rh. A removed host atom goes to a reservoir at either of two limits. Each is where the host meets that pure element (body-centred cubic W; diamond-cubic Si) or, if that comes first, where the other element's vacancies cost nothing. Each method has its own limits, which are named as in r²SCAN. These are outer bounds, which ignore antisites, the host's other compounds and any that the guest would form. A relaxation volume is by how much the defect would swell the crystal at a fixed shape (which the bulk modulus also assumes), from the cell's pressure. The strain energy is roughly what that swelling would take off the solution energy, and hasn't been taken off. A route's highest saddle includes the making of any vacancy, and so is its activation energy in equilibrium, along its easiest direction. Routes and sites that aren't listed aren't compared, and may be lower.", "known_errors": "These solution energies haven't been checked against measurements. Interstitials' barriers in compounds haven't been checked against measurements. In compounds, activation energies were on average 51% off the measured ones, and 9 of 10 were too high. That misses our mark for the values. In tests, a final mesh 1.6 times as dense moved 9 solution energies by 0.03 eV on average (0.9% of their size, and 0.06 eV at most). Cells of twice the size moved 15 solution energies by 0.05 eV on average (1.4% of their size, and 0.19 eV at most). VASP in our DFT code's place moved 9 solution energies by 0.01 eV on average (0.3% of their size, and 0.03 eV at most).", "doubts": ["Some of these results are doubtful; see the notes after them."], "host": {"name": "WSi₂", "structure": "tetragonal MoSi₂ type", "space_group": "I4/mmm (139)", "r²SCAN lattice constants, Å": [3.212, 3.212, 7.804], "r²SCAN bulk modulus, GPa": 234, "supercell": "192 sites, at least 15.03 Å from their images", "formation energy, eV per atom": {"r²SCAN": -0.31, "PBEsol": -0.45, "RPBE": -0.3, "optB86b-vdW": -0.31}, "r²SCAN mean Bader charges, e": {"W": 0.09, "Si": -0.05}, "r²SCAN chemical potentials, in eV from the pure elements'": {"W-rich": {"W": 0.0, "Si": -0.47}, "Si-rich": {"W": -0.93, "Si": 0.0}}}, "sites": {"on the W site": {"solution energy, eV": {"against pure W": {"r²SCAN": 0.89, "PBEsol": 0.83, "RPBE": 0.75, "optB86b-vdW": 0.8}, "W-rich": {"r²SCAN": 0.89, "PBEsol": 0.83, "RPBE": 0.75, "optB86b-vdW": 0.8}, "Si-rich": {"r²SCAN": -0.05, "PBEsol": -0.51, "RPBE": -0.16, "optB86b-vdW": -0.12}}, "agreement": "r²SCAN, PBEsol, RPBE and optB86b-vdW put its value against pure W from 0.75 to 0.89 eV, a spread of 16% of r²SCAN's value.", "in r²SCAN": {"guest's nearest atoms' distances, Å": {"Si": [2.62, 2.62, 2.62, 2.62, 2.62, 2.63, 2.63, 2.63, 2.63, 2.63], "W": [3.22, 3.22, 3.22, 3.22]}, "guest's Bader charge, e": -0.73, "guest's Bader volume, Å³": 16.1, "guest's moment, μB": 0.0, "relaxation volume, Å³": -0.3, "those distances in the perfect crystal, Å": {"Si": [2.61, 2.61, 2.61, 2.61, 2.61, 2.61, 2.61, 2.61, 2.61, 2.61], "W": [3.21, 3.21, 3.21, 3.21]}, "guest's distance from the site, Å": 0.0, "largest move of a host atom, Å": 0.02, "strain energy of the fixed cell, eV": 0.0, "atoms around the guest (x y z from it, Å)": "Si -1.62 -1.62 1.28; Si -1.62 -1.62 -1.28; Si 1.62 -1.62 -1.28; Si 1.62 -1.62 1.28; Si 1.62 1.62 -1.28; Si -1.62 1.62 -1.28; Si -1.62 1.62 1.28; Si 1.62 1.62 1.28; Si 0.00 0.00 2.63; Si 0.00 0.00 -2.63; W 0.00 -3.22 0.00; W 0.00 3.22 0.00; W -3.22 0.00 0.00; W 3.22 0.00 0.00"}}, "on the Si site": {"solution energy, eV": {"against pure Si": {"r²SCAN": 2.25, "PBEsol": 2.24, "RPBE": 1.91, "optB86b-vdW": 2.01}, "W-rich": {"r²SCAN": 1.79, "PBEsol": 1.58, "RPBE": 1.46, "optB86b-vdW": 1.55}, "Si-rich": {"r²SCAN": 2.25, "PBEsol": 2.24, "RPBE": 1.91, "optB86b-vdW": 2.01}}, "agreement": "r²SCAN, PBEsol, RPBE and optB86b-vdW put its value against pure Si from 1.91 to 2.25 eV, a spread of 15% of r²SCAN's value.", "in r²SCAN": {"guest's nearest atoms' distances, Å": {"Si": [2.47, 2.47, 2.47, 2.47, 2.57, 3.17, 3.18, 3.18, 3.18], "W": [2.67, 2.74, 2.74, 2.74, 2.74]}, "guest's Bader charge, e": -0.87, "guest's Bader volume, Å³": 15.0, "guest's moment, μB": 0.0, "relaxation volume, Å³": 4.9, "those distances in the perfect crystal, Å": {"Si": [2.58, 2.63, 2.63, 2.63, 2.63, 3.21, 3.21, 3.21, 3.21], "W": [2.61, 2.61, 2.61, 2.61, 2.61]}, "guest's distance from the site, Å": 0.1, "largest move of a host atom, Å": 0.15, "strain energy of the fixed cell, eV": 0.01, "atoms around the guest (x y z from it, Å)": "Si -1.52 1.53 -1.20; Si -1.52 -1.52 -1.20; Si 1.53 -1.52 -1.20; Si 1.53 1.53 -1.20; Si 0.00 0.00 2.57; W 0.00 0.00 -2.67; W -1.66 -1.66 1.43; W 1.66 1.66 1.43; W 1.66 -1.66 1.43; W -1.66 1.66 1.43; Si -3.17 0.00 0.10; Si 0.00 -3.17 0.10; Si 0.00 3.17 0.10; Si 3.17 0.00 0.10"}}, "added, as an interstitial": {"solution energy, eV": {"r²SCAN": 3.89, "PBEsol": 3.83, "RPBE": 3.53, "optB86b-vdW": 3.55}, "agreement": "r²SCAN, PBEsol, RPBE and optB86b-vdW put it from 3.53 to 3.89 eV, a spread of 9% of r²SCAN's value.", "in r²SCAN": {"form": "The guest lies off the sites, 1.74 Å from the nearest.", "guest's nearest atoms' distances, Å": {"Si": [2.14, 2.14, 2.14, 2.14], "W": [2.66, 2.66, 2.66, 2.66]}, "guest's Bader charge, e": -2.79, "guest's Bader volume, Å³": 18.8, "guest's moment, μB": 0.0, "relaxation volume, Å³": 25.2, "atoms around the guest (x y z from it, Å)": "Si -2.02 0.00 0.70; Si 2.02 0.00 0.70; Si 0.00 2.02 -0.70; Si 0.00 -2.02 -0.70; W -1.71 0.00 -2.04; W 0.00 1.71 2.04; W 1.71 0.00 -2.04; W 0.00 -1.71 2.04", "strain energy of the fixed cell, eV": 0.18}}}, "compared": {"W-rich": {"lowest of these sites": {"r²SCAN": "W site", "PBEsol": "W site", "RPBE": "W site", "optB86b-vdW": "W site"}, "each route's highest saddle over the guest on its lowest site, eV": {"as an interstitial": {"r²SCAN": 6.52, "PBEsol": 6.49, "RPBE": 6.14, "optB86b-vdW": 6.17}, "by W vacancies": {"r²SCAN": 9.85, "PBEsol": 9.59, "RPBE": 8.91, "optB86b-vdW": 9.05}, "by Si vacancies": {"r²SCAN": 3.06, "PBEsol": 2.91, "RPBE": 2.56, "optB86b-vdW": 2.71}}, "lowest of these routes": {"r²SCAN": "by Si vacancies", "PBEsol": "by Si vacancies", "RPBE": "by Si vacancies", "optB86b-vdW": "by Si vacancies"}}, "Si-rich": {"lowest of these sites": {"r²SCAN": "W site", "PBEsol": "W site", "RPBE": "W site", "optB86b-vdW": "W site"}, "each route's highest saddle over the guest on its lowest site, eV": {"as an interstitial": {"r²SCAN": 7.46, "PBEsol": 7.83, "RPBE": 7.05, "optB86b-vdW": 7.09}, "by W vacancies": {"r²SCAN": 8.91, "PBEsol": 8.25, "RPBE": 8.0, "optB86b-vdW": 8.13}, "by Si vacancies": {"r²SCAN": 4.93, "PBEsol": 5.59, "RPBE": 4.38, "optB86b-vdW": 4.55}}, "lowest of these routes": {"r²SCAN": "by Si vacancies", "PBEsol": "by Si vacancies", "RPBE": "by Si vacancies", "optB86b-vdW": "by Si vacancies"}}}, "notes_on_the_results": {"doubts": ["In r²SCAN the guest and a vacancy on the Si sites still repel by 0.23 eV when 4.51 Å apart. If that comes from the cell's size, that site's solution, binding and activation energies are off by up to as much.", "The route as an interstitial has doubts, which its own record lists.", "The route by W vacancies has doubts, which its own record lists.", "The route by Si vacancies has doubts, which its own record lists."]}, "run_times": ["r²SCAN relaxation of the perfect supercell, in our DFT code (192 atoms): 130 s on 16 vCPUs (AMD EPYC).", "r²SCAN single points at the full cutoff, on the fine mesh with a search for lower electronic states, and on the coarse mesh, in our DFT code, 3 runs (192 atoms): 738 to 1,267 s each on 32 vCPUs (AMD EPYC).", "single points in PBEsol, RPBE, optB86b-vdW, in our DFT code, 3 runs (192 atoms): 273 to 654 s each on 8 vCPUs (AMD EPYC, Intel Xeon).", "relaxations of a reference crystal or molecule in each functional, in our DFT code, 8 runs (1 to 8 atoms): 5 to 49 s each on 8 vCPUs (AMD EPYC).", "a search for single sites' forms with the learned potential PET-OMat-S 1.0, which only proposes structures, 2 runs (192 atoms): 84 to 96 s each on 4 vCPUs (AMD EPYC).", "r²SCAN relaxations of one site, in our DFT code, 2 runs (192 atoms): 411 to 1,008 s each on 8 vCPUs (AMD EPYC, Intel Xeon).", "a search for forms and paths with the learned potential PET-OMat-S 1.0, which only proposes structures (193 atoms): 725 s on 8 vCPUs (Intel Xeon).", "a stretch of the search for the lowest path, which is many r²SCAN relaxations and elastic bands, in our DFT code, 8 runs (193 atoms): 2 to 5,050 s each on 16 vCPUs (AMD EPYC, Intel Xeon).", "a search for forms and paths with the learned potential PET-MAD-S 1.6, which only proposes structures (193 atoms): 2,227 s on 8 vCPUs (AMD EPYC).", "a stretch of the search for the lowest path, which is many r²SCAN relaxations and elastic bands, in our DFT code (193 atoms): 435 s on one H100.", "r²SCAN single points at the full cutoff, on the fine mesh with a search for lower electronic states, and on the coarse mesh, in our DFT code, 3 runs (193 atoms): 55 to 70 s each on one H100.", "single points in PBEsol, RPBE, optB86b-vdW, in our DFT code (193 atoms): 25 s on one H100."]}